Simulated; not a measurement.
{"formula": "CaSiO3", "space_group": "C2/c", "property": "orbital make-up of the electronic states", "method": {"name": "r²SCAN, with Löwdin's projections of the states", "program": "our DFT code", "known_error": "In our tests on 61 crystals, our DFT code and VASP agreed within 0.05 eV on a centre and 1 point on a share nine times in ten, but another choice of orbitals often changes a share by 10 to 60% of itself, and typically moves a centre by 0.1 eV, or by 0.3 for an early metal's d and 0.7 for a metal's p."}, "notes": ["Our DFT code projects the states on free atoms' orbitals, made orthogonal by Löwdin's method, and our own script averages over energy, so counts and shares are approximate.", "A shell's centre is the mean energy of the middle 80% of its filled states, over all its element's atoms, and its marks are the means around their 10% and 90% points. Its count includes its share of the bonds, so a formally empty shell has one too.", "What a shell has below the lowest energy that is counted, as in the 2s bands of N, O and F, is left out, so its count can be short.", "Energies are from the valence-band top, and states are counted down to −12 eV. A shell may have gaps between its marks, so its centre is a mean and needn't be a level. Weight in a distant band can pull a mark far out, and the centre too.", "The shares of the highest filled and the lowest empty state are means over any states that are degenerate with them. Those within 0.3 eV can differ, since a flatter band nearby can outweigh that state.", "The empty d shell of Ca is projected on for the shares, and not for the counts.", "The d shell of Ca is wide enough to take in part of the neighbours' states, so its weight in the filled states can be too high.", "The remaining notes are on the crystal's structure and ground state.", "A real form can lie above another if it is made at high pressure or temperature. DFT can also misrank two forms, as r²SCAN puts rutile above anatase, and hcp Co above bcc.", "The gap in r²SCAN is typically 20 to 30% too narrow, by our tests."], "caution": "Some of these results are doubtful; see the notes after them.", "values": {"filled_shells": {"Si 3p": {"electrons_per_atom": 0.9, "centre_eV": -3.92, "lower_mark_eV": -6.8, "upper_mark_eV": -1.3}, "O 2p": {"electrons_per_atom": 5.2, "centre_eV": -2.19, "lower_mark_eV": -5.5, "upper_mark_eV": -0.5}}, "shares_within_0.3_eV_of_the_valence_band_top_percent": {"O 2p": 96, "Ca 3d": 2, "the rest": 2}, "shares_within_0.3_eV_of_the_conduction_band_bottom_percent": {"O 2p": 3, "Si 3p": 2, "Ca 3d": 1, "the rest": 94}, "shares_of_the_highest_filled_state_percent": {"O 2p": 98, "Ca 3d": 1, "the rest": 1}, "shares_of_the_lowest_empty_state_percent": {"Si 3p": 2, "O 2p": 1, "Ca 3d": 1, "the rest": 97}}, "structure": {"cell": {"a": 6.826, "b": 11.846, "c": 19.59, "beta": 90.65}, "sites": [["Ca", "4a", 0, 0, 0], ["Ca", "4e", 0, 0.0045, 0.25], ["Ca", "4e", 0, 0.3288, 0.25], ["Ca", "4e", 0, 0.6578, 0.25], ["Ca", "8f", 0.0111, 0.3355, 0.5004], ["Si", "8f", 0.0933, 0.1703, 0.6279], ["Si", "8f", 0.2016, 0.2027, 0.1222], ["Si", "8f", 0.2066, 0.4615, 0.1249], ["O", "8f", 0.0517, 0.0574, 0.8739], ["O", "8f", 0.0561, 0.2815, 0.8748], ["O", "8f", 0.1096, 0.3327, 0.1237], ["O", "8f", 0.1452, 0.1491, 0.1936], ["O", "8f", 0.1523, 0.1546, 0.0479], ["O", "8f", 0.1547, 0.4876, 0.6974], ["O", "8f", 0.1581, 0.4849, 0.5524], ["O", "8f", 0.1911, 0.1721, 0.7022], ["O", "8f", 0.2009, 0.1703, 0.5565]], "relaxed_in": "r²SCAN", "starting_structure": "a measured one from the Crystallography Open Database"}, "ground_state": {"method": "r²SCAN", "program": "our DFT code", "energy_above_hull_meV_per_atom": 17, "magnetic_order": "none"}, "notes_on_the_results": {"notes": ["The rest of the states lies in shells that aren't named, such as most elements' outer s, or in no orbital, as between the atoms. At the conduction-band bottom it is so large that the named shells are a poor description. Most metals' empty p shells aren't projected on, so their neighbours' counts and shares take in part of that weight.", "The remaining notes are on the crystal's structure and ground state.", "The crystal lies 17 meV per atom above another structure of this formula, a measured one (COD 9005777) in space group P-1."]}, "run_times": {"this_property": ["Our DFT code, r²SCAN single point with density of states, 2 runs (60 atoms, 75 k-points, 300-point k-mesh for the density of states): 2.7 to 3.2 min each on 16 vCPUs (AMD EPYC).", "Of these, the runs added for the analysis of the shells (methods run: r²SCAN) used 43 vCPU-minutes.", "Of these, the runs added for the analysis of the band edges (methods run: r²SCAN) used 51 vCPU-minutes.", "A calculation may also rest on runs that weren't added for it."]}}